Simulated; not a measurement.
{"material": "amorphous SiO₂/largely crystalline HfO₂ with an oxide layer of 75% Zr and 25% Mg", "family": "dipole layers between amorphous silica and largely crystalline hafnia", "design": {"dopant": "Mg", "codopant": "Zr", "share": 75}, "added_cations_1e14_per_cm2": {"Mg": 1.81, "Zr": 5.44}, "method": "Learned potentials made this structure. NEP89 quenched the two films, and PET-MAD relaxed them, and then, with every mass set to 25 u, melted the middle of the stack at 5000 K, held it at 3200 K for 4.5 ps, cooled it to 1400 K in 9 ps and then to 100 K, and relaxed it. r²SCAN at 500 eV (PAW, Γ point, dipole correction) then relaxed it for up to 12 steps, towards 0.12 eV/Å. Atoms tagged 0 stayed where the potentials put them, and those tagged 2 moved as one body. The undoped stacks' and crystalline oxides' values were calculated beforehand in the DFT code, with the same PAW files. A threshold shift is the vacuum step of a blank, which is the same stack with a layer of HfO₂, less this stack's.", "check_against_measurements": "This method missed its check: for six elements, differences between mean shifts were 0.32 V off, where 0.25 was allowed and predicting no change gives 0.44. That supports a large change's direction, and not its size. The other quantities are unchecked. No measured shift was compared for Zr.", "limits": "There is no silicon channel, gate metal or fixed charge, and the layer was put at the interface by hand. The potentials have no explicit long-range electrostatics. PET-MAD's energies favour large dipoles more than r²SCAN's do, so it probably exaggerates differences between layers. The slab's free faces can set its gap. The melt's height is fixed by an assumed volume for each oxide, which the added thickness mostly repeats.", "note": "This is one small glass. Its step scatters from glass to glass by 0.6 to 1.2 V, depending on the layer, so only the mean of many is a prediction. A state's shares are as the DFT code divides it among the atoms, and another division would give other shares.", "zero_of_the_shifts": "The blank only adds HfO₂ to HfO₂, which should shift nothing, yet its vacuum step lies 0.26 ± 0.05 V from that of the stack with no layer, for an unknown cause. So the zero of these shifts is unsure by about that much, and those from the blank were mostly more negative than the measured ones. This layer's mean shift is negative from the blank and positive from the stack with no layer, so the calculation doesn't show which way it moves a threshold.", "threshold_shift_of_all_cells_V": {"mean": -0.092, "standard_error": 0.061, "cells": 128, "mean_from_the_stack_with_no_layer": 0.173}, "r2SCAN": {"vacuum_step_hafnia_less_silica_eV": -1.196, "slab_gap_eV": 3.974, "highest_filled_state_shares": {"O": 0.95, "Si": 0.0, "Hf": 0.05, "Zr": 0.0, "Mg": 0.0}, "lowest_empty_state_shares": {"O": 0.37, "Si": 0.01, "Hf": 0.23, "Zr": 0.4, "Mg": 0.0}, "threshold_shift_V": -0.034, "largest_force_left_eV_per_angstrom": 0.073, "dopants": {"Mg": {"effective_coordination_number": 4.29, "oxygen_bond_angstrom": 2.023, "share_of_its_oxygens_on_Si": 0.44, "share_of_its_oxygens_on_Hf": 0.44}, "Zr": {"effective_coordination_number": 4.83, "oxygen_bond_angstrom": 2.07, "share_of_its_oxygens_on_Si": 0.25, "share_of_its_oxygens_on_Hf": 0.71}}, "Si_O_Si_bridges": 44, "oxygens_on_one_Si": 8, "O_O_bonds": 0}, "structure_from_the_learned_potentials": {"cell_angstrom": [10.5, 10.5, 29.0], "elements": "O Si O O Si Si O O O O O Si O Si O Si O O Si O O O O Si Si O Si O Si O Si O O O Si Si O O Si O O O Si O Si O Si Si Si O O O Si Si O O O Si O O O O O O O Si O O O O O O O O O Hf Hf O O O O O O O O Hf O O O O O O O Hf O O O O O O Hf Hf O O O O Hf O Hf Hf O O O Hf Hf O O O O Hf O O O Hf O Hf O O O Hf Hf Hf O Hf O Hf O Hf Hf Hf Hf O O Hf Zr Mg Zr O O O Zr Zr Zr O O Mg O O O O O O Zr O O O", "tags": "1000001100100110001011011011110010101011100100010011000011100010000010102122111222221221122212122111122111111221111212211121222222222211112211111111111111111111111111", "positions_angstrom": [[8.425, 9.22, 9.758], [5.124, 1.172, 6.351], [5.323, 3.706, 8.689], [8.865, 1.651, 6.054], [7.66, 2.62, 6.572], [10.136, 1.412, 7.024], [7.91, 0.767, 12.27], [3.971, 0.427, 10.451], [8.237, 4.099, 6.32], [4.528, 6.225, 8.695], [1.808, 8.427, 12.711], [8.641, 9.618, 8.18], [7.549, 8.554, 5.329], [3.79, 1.124, 11.891], [3.413, 2.658, 11.72], [0.167, 6.698, 8.715], [8.772, 8.165, 7.478], [3.753, 8.69, 9.156], [2.958, 10.025, 9.532], [9.89, 0.076, 7.902], [9.259, 4.255, 10.057], [6.961, 3.088, 13.005], [0.75, 8.021, 7.918], [9.198, 5.692, 10.849], [1.476, 9.814, 12.098], [2.434, 0.303, 8.214], [7.484, 8.162, 10.642], [7.882, 6.578, 10.559], [2.417, 3.803, 11.176], [3.289, 4.58, 10.092], [5.025, 7.752, 8.739], [9.002, 6.321, 5.51], [6.322, 2.003, 10.466], [10.246, 2.674, 8.052], [9.519, 1.188, 12.046], [6.013, 2.256, 8.885], [4.248, 0.897, 15.705], [3.163, 4.462, 7.291], [10.184, 2.973, 9.695], [2.056, 4.657, 12.51], [7.386, 8.612, 12.185], [3.552, 1.296, 5.97], [1.809, 5.321, 6.989], [5.256, 1.124, 12.675], [9.44, 5.14, 6.538], [1.423, 5.681, 8.542], [2.34, 0.419, 6.605], [2.22, 4.612, 14.142], [8.935, 7.883, 5.87], [7.305, 10.165, 7.456], [1.664, 9.819, 10.476], [9.832, 2.371, 13.118], [4.047, 4.688, 8.683], [1.264, 8.144, 6.369], [5.156, 1.198, 7.988], [0.493, 4.634, 6.269], [6.061, 8.145, 9.889], [6.639, 1.804, 12.046], [9.58, 1.69, 10.501], [9.471, 5.82, 8.016], [0.996, 1.225, 6.199], [10.416, 8.448, 5.466], [9.248, 5.299, 12.407], [2.024, 6.709, 6.123], [6.22, 2.295, 5.86], [6.49, 9.203, 6.408], [7.465, 2.416, 8.177], [5.609, 8.139, 7.263], [10.367, 6.722, 10.297], [2.268, 9.375, 6.082], [1.142, 3.2, 10.383], [5.518, 10.246, 5.673], [4.35, 4.986, 23.621], [0.638, 4.86, 19.957], [6.834, 10.235, 21.854], [8.309, 3.235, 23.24], [4.748, 6.77, 19.25], [5.691, 8.41, 19.992], [5.887, 5.624, 17.737], [1.584, 3.232, 21.855], [4.352, 8.484, 23.618], [6.831, 3.236, 21.858], [9.557, 3.244, 21.653], [4.352, 1.485, 23.618], [10.429, 7.907, 17.661], [5.719, 4.986, 22.148], [4.31, 10.237, 21.661], [5.85, 2.676, 17.225], [8.489, 6.33, 17.402], [1.584, 6.732, 21.857], [1.91, 1.48, 23.668], [9.604, 1.487, 23.607], [4.403, 10.171, 18.456], [0.471, 4.982, 22.14], [9.627, 10.461, 17.377], [7.164, 8.486, 23.669], [1.909, 4.98, 23.67], [0.311, 1.514, 20.026], [0.43, 8.529, 20.109], [5.622, 1.47, 19.985], [7.42, 4.578, 16.916], [0.474, 8.481, 22.137], [4.306, 6.737, 21.662], [1.061, 5.489, 17.511], [8.279, 9.021, 19.27], [8.455, 8.677, 15.375], [6.506, 10.168, 19.289], [7.418, 3.782, 18.89], [0.909, 9.371, 16.466], [0.474, 1.481, 22.137], [7.165, 1.484, 23.668], [4.376, 7.405, 17.14], [5.904, 4.478, 15.424], [9.983, 10.203, 19.455], [5.118, 3.242, 19.032], [1.91, 8.483, 23.668], [1.575, 10.181, 18.404], [6.833, 6.735, 21.858], [1.587, 10.232, 21.852], [10.325, 6.133, 16.043], [8.425, 2.885, 15.762], [0.623, 7.727, 15.239], [9.603, 4.987, 23.614], [8.338, 8.341, 17.336], [9.604, 8.484, 23.609], [8.31, 6.733, 23.241], [4.304, 3.24, 21.663], [9.557, 6.736, 21.653], [7.162, 4.985, 23.671], [3.055, 3.231, 23.247], [8.31, 10.233, 23.238], [5.722, 1.484, 22.146], [9.56, 10.236, 21.653], [3.057, 10.231, 23.244], [6.582, 9.454, 17.393], [4.646, 9.398, 16.418], [3.105, 2.262, 19.202], [8.915, 2.831, 19.718], [3.056, 6.731, 23.247], [5.722, 8.485, 22.146], [3.015, 0.335, 19.601], [5.272, 4.985, 20.061], [8.209, 1.022, 19.505], [0.916, 6.748, 19.241], [8.736, 3.947, 13.739], [2.438, 1.594, 15.233], [7.22, 9.45, 14.024], [2.805, 7.008, 19.289], [6.939, 0.762, 14.896], [5.537, 8.777, 14.756], [4.359, 5.466, 16.324], [9.98, 1.788, 16.44], [5.694, 2.196, 15.27], [8.626, 5.313, 15.232], [3.046, 5.959, 14.707], [2.374, 7.771, 14.331], [3.552, 4.363, 17.841], [2.751, 9.127, 15.798], [2.59, 0.435, 12.751], [9.951, 3.138, 18.062], [10.466, 10.42, 12.348], [1.407, 2.509, 16.74], [1.6, 3.609, 18.375], [0.683, 0.533, 15.34], [3.144, 3.386, 14.697], [0.693, 4.722, 14.765]]}, "structure_after_r2SCAN": {"cell_angstrom": [10.5, 10.5, 29.0], "elements": "O Si O O Si Si O O O O O Si O Si O Si O O Si O O O O Si Si O Si O Si O Si O O O Si Si O O Si O O O Si O Si O Si Si Si O O O Si Si O O O Si O O O O O O O Si O O O O O O O O O Hf Hf O O O O O O O O Hf O O O O O O O Hf O O O O O O Hf Hf O O O O Hf O Hf Hf O O O Hf Hf O O O O Hf O O O Hf O Hf O O O Hf Hf Hf O Hf O Hf O Hf Hf Hf Hf O O Hf Zr Mg Zr O O O Zr Zr Zr O O Mg O O O O O O Zr O O O", "tags": "1000001100100110001011011011110010101011100100010011000011100010000010102122111222221221122212122111122111111221111212211121222222222211112211111111111111111111111111", "positions_angstrom": [[8.434, 9.188, 9.745], [5.124, 1.172, 6.351], [5.323, 3.706, 8.689], [8.865, 1.651, 6.054], [7.66, 2.62, 6.572], [10.136, 1.412, 7.024], [7.81, 0.561, 12.074], [3.915, 0.377, 10.481], [8.237, 4.099, 6.32], [4.528, 6.225, 8.695], [1.79, 8.314, 12.527], [8.641, 9.618, 8.18], [7.549, 8.554, 5.329], [3.723, 1.064, 11.912], [3.429, 2.62, 11.74], [0.167, 6.698, 8.715], [8.772, 8.165, 7.478], [3.753, 8.69, 9.156], [2.932, 10.004, 9.515], [9.89, 0.076, 7.902], [9.424, 4.218, 10.055], [6.949, 2.941, 12.768], [0.75, 8.021, 7.918], [9.182, 5.661, 10.773], [1.393, 9.714, 11.998], [2.434, 0.303, 8.214], [7.514, 8.061, 10.542], [7.875, 6.486, 10.303], [2.389, 3.655, 11.067], [3.277, 4.54, 10.087], [5.025, 7.752, 8.739], [9.002, 6.321, 5.51], [6.216, 1.864, 10.41], [10.246, 2.674, 8.052], [9.401, 0.996, 12.025], [6.013, 2.256, 8.885], [4.142, 0.481, 15.347], [3.163, 4.462, 7.291], [10.231, 2.877, 9.685], [1.687, 4.428, 12.3], [7.478, 8.345, 12.121], [3.552, 1.296, 5.97], [1.809, 5.321, 6.989], [5.204, 1.016, 12.684], [9.44, 5.14, 6.538], [1.423, 5.681, 8.542], [2.34, 0.419, 6.605], [1.742, 4.332, 13.932], [8.935, 7.883, 5.87], [7.305, 10.165, 7.456], [1.602, 9.805, 10.392], [9.646, 2.033, 13.276], [4.047, 4.688, 8.683], [1.264, 8.144, 6.369], [5.156, 1.198, 7.988], [0.493, 4.634, 6.269], [6.049, 8.15, 9.893], [6.585, 1.618, 11.944], [9.555, 1.682, 10.555], [9.471, 5.82, 8.016], [0.996, 1.225, 6.199], [10.416, 8.448, 5.466], [9.052, 5.296, 12.328], [2.024, 6.709, 6.123], [6.22, 2.295, 5.86], [6.49, 9.203, 6.408], [7.465, 2.416, 8.177], [5.609, 8.139, 7.263], [10.357, 6.725, 10.298], [2.268, 9.375, 6.082], [1.269, 2.911, 10.185], [5.518, 10.246, 5.673], [3.845, 4.517, 23.232], [0.113, 4.342, 19.568], [6.329, 9.766, 21.465], [7.804, 2.766, 22.851], [4.248, 6.32, 18.815], [5.218, 7.938, 19.591], [5.48, 5.237, 17.315], [1.079, 2.763, 21.466], [3.847, 8.015, 23.229], [6.326, 2.767, 21.469], [9.052, 2.775, 21.264], [3.847, 1.016, 23.229], [9.966, 7.499, 17.354], [5.214, 4.517, 21.759], [3.804, 9.768, 21.272], [5.531, 2.17, 17.05], [8.202, 5.707, 17.409], [1.079, 6.263, 21.468], [1.405, 1.011, 23.279], [9.099, 1.018, 23.218], [4.02, 9.73, 18.053], [-0.034, 4.513, 21.751], [9.302, 10.142, 17.039], [6.659, 8.017, 23.28], [1.404, 4.511, 23.281], [-0.169, 1.097, 19.645], [-0.043, 8.062, 19.737], [5.052, 0.959, 19.641], [7.035, 4.1, 16.728], [-0.031, 8.012, 21.748], [3.801, 6.268, 21.273], [0.598, 5.069, 17.146], [7.862, 8.589, 19.025], [8.212, 7.787, 15.315], [6.09, 9.738, 18.943], [6.983, 3.398, 18.663], [0.531, 9.005, 16.201], [-0.031, 1.012, 21.748], [6.66, 1.015, 23.279], [3.936, 6.961, 16.762], [5.475, 3.844, 15.142], [9.572, 9.786, 19.081], [4.58, 2.778, 18.729], [1.405, 8.014, 23.279], [1.203, 9.714, 18.144], [6.328, 6.266, 21.469], [1.082, 9.764, 21.463], [9.851, 5.911, 15.78], [7.864, 2.536, 15.462], [0.351, 7.385, 14.964], [9.098, 4.518, 23.225], [7.836, 7.643, 17.271], [9.099, 8.015, 23.22], [7.805, 6.264, 22.852], [3.799, 2.771, 21.274], [9.052, 6.267, 21.264], [6.657, 4.516, 23.282], [2.55, 2.762, 22.858], [7.805, 9.764, 22.849], [5.216, 1.015, 21.758], [9.055, 9.767, 21.264], [2.552, 9.762, 22.855], [6.228, 8.94, 17.076], [4.306, 8.93, 16.096], [2.616, 1.81, 18.804], [8.515, 2.396, 19.302], [2.551, 6.262, 22.858], [5.217, 8.017, 21.757], [2.688, -0.106, 19.263], [4.776, 4.547, 19.66], [7.731, 0.604, 19.11], [0.418, 6.26, 18.914], [8.612, 3.815, 13.565], [2.196, 1.147, 14.884], [7.091, 8.834, 14.016], [2.301, 6.527, 18.903], [7.078, 0.174, 14.777], [5.278, 8.306, 14.453], [3.947, 4.891, 15.919], [9.525, 1.326, 15.89], [5.729, 1.671, 15.106], [8.146, 5.014, 15.061], [2.611, 5.64, 14.47], [2.096, 7.479, 14.124], [3.134, 3.901, 17.49], [2.403, 8.892, 15.536], [2.461, 0.389, 12.72], [9.465, 2.679, 17.582], [10.364, 10.23, 12.215], [0.957, 2.01, 16.335], [1.1, 3.146, 17.932], [0.312, 0.04, 14.956], [2.611, 3.128, 14.552], [0.176, 4.454, 14.456]]}, "run_times": ["melt and quench of 2 cells with the learned potential PET-MAD, 64 runs (166 atoms): 2,265 to 5,915 s each on 4 vCPUs (AMD EPYC, Intel Xeon).", "r²SCAN relaxation, 128 runs (166 atoms): 116 to 1,186 s each on 16 vCPUs (AMD EPYC, Intel Xeon).", "HSE06 single point, 4 runs (166 atoms): 663 to 795 s each on 16 vCPUs (AMD EPYC, Intel Xeon)."]}